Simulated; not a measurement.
{"formula": "Li2Ba2SbAs", "space_group": "P-6m2", "property": "point defect", "of": {"defect": "Mg on Li's site", "site": ["Li", "1d", "1/3", "2/3", 0.5]}, "method": {"name": "HSE06 supercell at one k-point, with the atoms held where r²SCAN+rVV10 left them after a search in PBEsol, and corrected for its size", "program": "VASP 6.6.1, with our DFT code for the band gap and the permittivities, and pydefect 0.10.1 for the correction"}, "notes": ["Charges from +1 to −1 were calculated, in a supercell of 48 atoms whose images lie 9.5 Å apart. There, at one mean-value k-point, away from Γ, VASP relaxed twelve defect structures with PBEsol, and then, with r²SCAN+rVV10, the best at each charge that the defect held. A relaxation stops, often at its first step in the second functional, once it is predicted to gain under 4 meV more in the first or 8 meV in the second, and that gain is counted. One that runs out of steps may have up to 50 meV left. The size correction (after Kumagai and Oba) uses a static permittivity of 17 to 29 by axis. Of two sites it is on the one that is lowest at a charge of +1, by 0.03 eV in PBEsol. Its other charges were started only there, and on another site its levels may differ.", "Only the nearest neighbours are listed, so longer bonds may be left out.", "The remaining notes are on the crystal's structure and ground state.", "Without spin–orbit coupling, a narrow gap in r²SCAN+rVV10 of a compound of Sb, Te, Hg or Tl can be too wide as well as too narrow.", "With spin–orbit coupling a gap in r²SCAN+rVV10 is usually too narrow, so it needn't be nearer the real one than the gap without."], "caution": "Some of these results are doubtful; see the notes after them.", "structure": {"cell": {"a": 4.76, "c": 8.955}, "sites": [["Li", "1a", 0, 0, 0], ["Li", "1d", "1/3", "2/3", 0.5], ["Ba", "2i", "2/3", "1/3", 0.2402], ["Sb", "1b", 0, 0, 0.5], ["As", "1c", "1/3", "2/3", 0]], "relaxed_in": "r²SCAN+rVV10", "starting_structure": "a calculated one from the Open Quantum Materials Database"}, "values": {"host_band_gap_eV": 1.34, "stable_charges": [1, 0], "transition_levels": [{"charges": "+1/0", "above_valence_band_eV": null, "below_conduction_band_eV": null}]}, "ground_state": {"method": "r²SCAN+rVV10", "program": "our DFT code", "energy_above_hull_meV_per_atom": 14, "magnetic_order": "none"}, "notes_on_the_results": {"notes": ["VASP then ran HSE06 on three of the defect's structures and on the perfect cell, with the atoms held. Those are the states that were stable in r²SCAN or might become so, and the hybrid hasn't tested any other charge. The valence-band top is the perfect cell's highest level, moved by r²SCAN's step from its k-point to the true top, and the gap of 1.3 eV is HSE06's by our DFT code. These values leave out spin–orbit coupling, which narrows the ground state's gap by 0.16 eV.", "A carrier that is widely spread in r²SCAN isn't shown to be localised in the hybrid. In so small a cell its exchange with itself and the size correction then make its level too deep, so that isn't settled.", "As the Fermi level rises through the gap, the defect's charge goes from +1 to 0. (+1/0) isn't settled, and came out 1.29 eV above the valence-band top and 0.06 eV below the conduction-band bottom. No negative state was found to be stable in the gap (though the crossing (0/−1) lies only 0.33 eV inside the conduction band).", "Counting from the valence-band top, the study from r²SCAN+rVV10's energies, in the same gap, has (+1/0) not settled.", "At a charge of +1, it has 3 Sb at 2.78 Å, where Li had 3 Sb at 2.75 Å. At a charge of 0, with one unpaired electron and 65% of the atoms' spin on three Ba and one Mg, it has 3 Sb at 2.80 Å, where Li had 3 Sb at 2.75 Å.", "At a charge of 0 the structure wasn't relaxed in the hybrid, and may spread the electron too far in so polar a crystal, so its level may be deeper."], "on_the_method": {"known_error": "Twenty donors' levels were 0.13 eV from measured ones on average, but the eight deeper than 0.1 eV were 0.3 off and the worst 1.2."}}, "run_times": {"this_property": ["Our DFT code, r²SCAN single point, 2 runs (6 atoms): 8 s (75 k-points) and 16 s (320 k-points) on 4 vCPUs (Intel Xeon).", "Our DFT code, r²SCAN single point with band energies, 3 runs (6 atoms): from 9 s (75 k-points, bands at 18 k-points) to 17 s (75 k-points, bands at 56 k-points) on 4 vCPUs (Intel Xeon), summing to 39 s.", "Our DFT code, HSE06 single point with band energies (6 atoms, 108 k-points, bands at 1 k-point): 53 s on 16 vCPUs (Intel Xeon).", "Our DFT code, r²SCAN DFPT Γ-point phonons, permittivity and Born charges with their ground state (6 atoms, 196 k-points, further k-points of its own for the field's response): 49 s on 16 vCPUs (Intel Xeon).", "pydefect, finite-size charge corrections, 17 runs: 2 to 3 s each on 4 vCPUs, summing to 37 s.", "Its runs, timed or not, include those on the perfect crystal, and the semilocal search for the defect's structures."]}}